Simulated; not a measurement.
{"material": "amorphous Hf₅₉Y₂₇Al₉La₅ oxynitride with 12% N", "family": "amorphous high-κ oxides", "design": {"base": "Hf", "second": "Al", "second_percent": 9, "third": "Y", "third_percent": 27, "fourth": "La", "fourth_percent": 5, "nitrogen": 12}, "nominal_atomic_percent": {"Al": 3.34, "Hf": 21.91, "La": 1.86, "N": 7.54, "O": 55.33, "Y": 10.02}, "method": "One cell of this glass, which learned potentials quenched from the melt and DFT then relaxed. One cell's values scatter about the glass's. Springs kept the hot anions from pairing. So fast a quench leaves more disorder than a real glass has, and the composition may really crystallise or unmix. VASP then calculated the cells in r²SCAN+rVV10 at one k-point, without spin. A cell counts as relaxed if no force is over 0.15 eV/Å. A learned potential proposes how the ions follow a strain or a field, and directions in which it slides are pinned. That can leave one cell's modulus a fifth too high. The moduli are Voigt's averages, an upper bound. Neighbours are counted within 1.32 times the cation's usual distance to its three nearest anions, and their means are over the cations. The mean bond length averages each kind of bond's median. The formation energy is from the elements' crystals and molecules, whose runs had their own cutoff and k-meshes, with no correction. The electrons' responses are plain r²SCAN's. The spectrum is of independent electrons on a finer mesh, with the empty bands raised by HSE06's shift. Tauc's line is fitted where α is 30,000 to 200,000 per cm, and no gap is given where it ends well below the cells' lowest transitions. The index is at 633 nm, from ε∞ in a finite field, with that spectrum's dispersion.", "check_against_measurements": {"summary": "Against measurements on dense films and bulk glasses of oxides and oxynitrides, this method's mean error, and its root-mean-square error in a change, were: density 1% low and 5% (45 cases); Young's modulus 18% low and 21% (29 cases); index 1% high and 3% (34 cases); dielectric constant κ 3% low and 37% (76 cases); Tauc gap 13% low and 23% (31 cases, and 1 with no value). Over amorphous materials of all sorts, they were 1% high and 2% for 50 bond lengths, and 1% high and 13% for 53 coordination numbers. No formation energy or thermal conductivity was compared.", "properties": {"density": {"bar": "met", "least_change_taken_as_resolved": "12%"}, "Young's modulus": {"bar": "missed, with an error in a change of 21% (23% among films), against a bar of 11% and 64% for predicting no change", "least_change_taken_as_resolved": "26%"}, "refractive index": {"bar": "missed, with an error in a change of 4.1% among films, against a bar of 3.5% and 19% for predicting no change", "least_change_taken_as_resolved": "7%"}, "dielectric constant κ": {"bar": "missed, with an error in a change of 37% (45% among films), against a bar of 15% and 90% for predicting no change", "least_change_taken_as_resolved": "57%"}, "Tauc gap": {"bar": "missed, with an error in a change of 23%, against a bar of 9% and 39% for predicting no change", "least_change_taken_as_resolved": "26%"}, "mean bond length": {"bar": "missed, with an error in a change of 2.7% among films, against a bar of 2% and 22% for predicting no change", "least_change_taken_as_resolved": "4%"}, "mean coordination number": {"bar": "missed, with an error in a change of 13% (15% among films), against a bar of 10% and 69% for predicting no change", "least_change_taken_as_resolved": "17%"}}}, "atoms_in_the_cell": {"Al": 3, "Hf": 22, "La": 2, "N": 7, "O": 56, "Y": 10}, "density_g_per_cm3": 7.616, "youngs_modulus_gpa": 127.317, "mean_coordination": 6.0, "mean_bond_length_angstrom": 2.164, "formation_energy_ev_per_atom": -3.491, "static_dielectric_constant": 18.525, "refractive_index": 2.088, "tauc_gap_ev": 4.237, "bulk_modulus_gpa": 115.824, "shear_modulus_gpa": 48.344, "electronic_dielectric_constant": 4.207, "hse06_gap_between_levels_at_gamma_ev": 4.212, "failures": [], "structure_from_the_learned_potential": {"cubic_cell_side_angstrom": 11.062, "positions_angstrom": {"Al": [[4.729, 3.822, 9.411], [9.836, 10.751, 2.485], [6.398, 8.473, 0.184]], "Hf": [[8.573, 8.049, 2.5], [4.078, 6.874, 8.733], [3.339, 7.269, 1.323], [5.966, 7.313, 5.801], [7.228, 6.076, 9.08], [4.088, 4.504, 4.032], [9.39, 2.092, 5.096], [0.332, 6.843, 8.539], [4.903, 9.827, 7.878], [10.358, 9.013, 5.326], [3.265, 10.076, 10.84], [8.265, 5.244, 3.764], [9.742, 4.862, 0.557], [8.037, 9.039, 8.262], [5.257, 9.735, 2.774], [0.323, 10.422, 8.628], [4.068, 1.374, 4.988], [1.045, 0.744, 5.871], [9.203, 6.191, 6.405], [9.574, 3.57, 8.674], [6.145, 5.219, 1.297], [0.18, 7.821, 0.483]], "La": [[6.844, 0.934, 9.803], [2.475, 7.53, 5.504]], "N": [[0.101, 6.072, 10.372], [6.224, 7.667, 7.93], [6.494, 6.693, 10.896], [7.355, 5.897, 5.443], [1.967, 8.826, 0.804], [5.584, 0.468, 3.811], [9.806, 6.665, 1.636]], "O": [[3.661, 11.009, 1.609], [2.276, 6.572, 7.864], [7.696, 1.452, 5.953], [3.174, 2.636, 3.481], [2.358, 2.802, 0.84], [0.311, 8.602, 9.563], [4.542, 0.103, 9.502], [4.122, 0.266, 6.782], [10.976, 7.351, 6.434], [4.949, 3.215, 5.4], [2.446, 0.093, 4.585], [0.37, 2.298, 4.622], [7.122, 6.546, 2.672], [0.918, 1.106, 7.835], [9.0, 7.171, 8.435], [8.424, 4.737, 10.09], [3.43, 6.279, 10.539], [6.151, 8.824, 4.452], [2.454, 2.306, 6.257], [6.297, 1.328, 0.895], [3.791, 8.748, 9.291], [5.208, 3.854, 0.029], [10.091, 4.878, 4.956], [0.764, 8.437, 3.992], [8.992, 1.129, 3.1], [4.744, 8.794, 0.749], [10.168, 0.097, 5.438], [2.05, 5.167, 4.516], [1.844, 11.05, 9.854], [4.453, 6.121, 5.269], [7.973, 3.367, 4.38], [6.994, 9.18, 1.748], [8.077, 2.338, 8.611], [3.645, 8.514, 3.17], [10.93, 4.148, 2.089], [9.417, 10.438, 8.71], [5.324, 2.482, 8.455], [6.75, 10.408, 7.396], [9.081, 9.661, 3.731], [4.367, 5.804, 2.313], [0.38, 0.337, 2.332], [9.404, 7.145, 4.234], [1.579, 6.357, 1.596], [6.997, 9.505, 9.974], [10.766, 5.091, 7.655], [5.514, 3.67, 2.737], [2.987, 3.653, 9.172], [9.874, 9.342, 1.324], [4.148, 8.415, 6.632], [0.817, 9.778, 6.718], [10.16, 2.744, 6.83], [7.98, 4.248, 1.749], [10.741, 3.449, 10.341], [8.544, 8.703, 6.261], [5.391, 5.202, 8.533], [8.179, 4.779, 7.579]], "Y": [[4.293, 2.169, 1.478], [1.056, 2.398, 2.508], [3.067, 1.571, 8.398], [1.925, 9.946, 2.772], [7.137, 2.13, 2.694], [1.781, 4.527, 10.78], [0.252, 6.036, 3.313], [7.396, 10.542, 5.214], [6.71, 3.237, 6.818], [0.901, 3.953, 6.092]]}}, "structure_relaxed_by_dft": {"cubic_cell_side_angstrom": 11.038, "positions_angstrom": {"Al": [[4.714, 3.82, 9.374], [9.81, 10.726, 2.444], [6.345, 8.467, 0.155]], "Hf": [[8.523, 8.035, 2.491], [4.086, 6.869, 8.688], [3.32, 7.237, 1.311], [5.97, 7.296, 5.776], [7.228, 6.059, 9.052], [4.08, 4.487, 4.022], [9.393, 2.103, 5.052], [0.333, 6.845, 8.515], [4.946, 9.815, 7.931], [10.337, 8.992, 5.305], [3.255, 10.06, 10.821], [8.255, 5.259, 3.73], [9.707, 4.818, 0.561], [8.024, 9.022, 8.25], [5.241, 9.693, 2.763], [0.282, 10.438, 8.659], [4.055, 1.356, 5.004], [1.032, 0.734, 5.878], [9.204, 6.173, 6.387], [9.558, 3.569, 8.642], [6.129, 5.192, 1.284], [0.165, 7.786, 0.48]], "La": [[6.859, 0.969, 9.796], [2.484, 7.526, 5.507]], "N": [[0.078, 6.047, 10.345], [6.245, 7.656, 7.916], [6.504, 6.687, 10.874], [7.348, 5.878, 5.446], [1.952, 8.801, 0.804], [5.566, 0.456, 3.805], [9.757, 6.625, 1.649]], "O": [[3.658, 10.975, 1.621], [2.273, 6.56, 7.835], [7.662, 1.465, 5.855], [3.167, 2.622, 3.475], [2.36, 2.789, 0.832], [0.319, 8.592, 9.539], [4.527, 0.141, 9.519], [4.129, 0.248, 6.791], [10.98, 7.333, 6.406], [4.948, 3.191, 5.382], [2.434, 0.076, 4.591], [0.399, 2.292, 4.613], [7.065, 6.534, 2.662], [0.877, 1.133, 7.838], [9.009, 7.166, 8.425], [8.381, 4.682, 10.072], [3.422, 6.267, 10.503], [6.188, 8.789, 4.405], [2.453, 2.28, 6.257], [6.318, 1.354, 0.911], [3.806, 8.729, 9.307], [5.174, 3.844, 0.02], [10.089, 4.879, 4.94], [0.767, 8.411, 3.98], [9.017, 1.157, 3.056], [4.71, 8.757, 0.77], [10.126, 0.101, 5.419], [2.055, 5.168, 4.519], [1.828, 0.001, 9.848], [4.46, 6.107, 5.251], [7.99, 3.396, 4.367], [6.974, 9.179, 1.698], [8.083, 2.31, 8.524], [3.634, 8.468, 3.186], [10.898, 4.128, 2.101], [9.351, 10.436, 8.817], [5.33, 2.48, 8.434], [6.771, 10.397, 7.349], [9.072, 9.649, 3.702], [4.327, 5.757, 2.299], [0.386, 0.309, 2.3], [9.371, 7.146, 4.231], [1.549, 6.34, 1.569], [6.823, 9.514, 9.872], [10.746, 5.08, 7.644], [5.519, 3.665, 2.739], [2.974, 3.653, 9.124], [9.827, 9.31, 1.295], [4.164, 8.39, 6.68], [0.766, 9.775, 6.747], [10.136, 2.761, 6.786], [7.95, 4.244, 1.749], [10.701, 3.401, 10.332], [8.546, 8.684, 6.262], [5.385, 5.201, 8.519], [8.17, 4.778, 7.569]], "Y": [[4.294, 2.162, 1.476], [1.046, 2.369, 2.489], [3.057, 1.557, 8.395], [1.926, 9.914, 2.774], [7.093, 2.089, 2.771], [1.781, 4.518, 10.754], [0.257, 6.023, 3.315], [7.407, 10.515, 5.201], [6.715, 3.238, 6.783], [0.921, 3.954, 6.093]]}}, "run_times": ["melt and quench on the learned potential PET-MAD-S 1.6 (with VASP's single points, to correct its pressure), 6 runs (97 to 102 atoms): 9,643 to 15,105 s each on 4 vCPUs (AMD EPYC).", "r²SCAN+rVV10 relaxation in VASP, 6 runs (97 to 102 atoms): 515 to 1,699 s each on 16 vCPUs (AMD EPYC).", "r²SCAN response to a field in VASP, 4 runs (97 to 102 atoms): 1,265 to 4,126 s each on 16 vCPUs (AMD EPYC, Intel Xeon).", "r²SCAN+rVV10 force constants in VASP, 4 runs (97 to 102 atoms): 705 to 2,020 s each on 16 vCPUs (AMD EPYC).", "r²SCAN+rVV10 elastic constants in VASP, 6 runs (97 to 102 atoms): 1,229 to 3,294 s each on 16 vCPUs (AMD EPYC).", "HSE06 levels in VASP, 4 runs (97 to 102 atoms): 317 to 450 s each on 16 vCPUs (AMD EPYC).", "r²SCAN optical spectrum in VASP, 4 runs (97 to 102 atoms): 793 to 1,290 s each on 16 vCPUs (AMD EPYC, Intel Xeon)."]}